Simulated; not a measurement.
{"formula": "CaMn2AsO4", "space_group": "C2", "property": "band gap and magnetic moments under pressure", "method": {"name": "r²SCAN+U (U = 1.7 eV on Mn), from cells of slightly less and more volume with the shape and atoms relaxed, at 0 K", "program": "dft", "known_error": "In our tests of r²SCAN on nine mostly stiff crystals without moments, the gap's dE/d ln V was on average 1.0 eV from the measured one and its dE/dP 7 meV per GPa, though a soft crystal's error per GPa can be many times that, and those tests say nothing of a magnet's slopes."}, "notes": ["The remaining notes are on the crystal's structure and ground state.", "In our tests on oxides, the gap in r²SCAN with a U missed measured ones by 0.5 eV on average, and was about as often too wide as too narrow.", "r²SCAN+U can choose the wrong magnetic order, or give one to a crystal that really has none."], "caution": "Some of these results are doubtful; see the notes after them.", "values": {"gap_slope_with_pressure_meV_per_GPa": -19.0, "gap_slope_with_log_volume_eV": 1.57, "least_direct_gap_slope_with_log_volume_eV": 0.72, "log_moment_slope_with_log_volume": 0.09, "hydrostatic_bulk_modulus_GPa": 82.7}, "structure": {"cell": {"a": 8.593, "b": 9.77, "c": 6.273, "beta": 124.76}, "sites": [["Ca", "4c", 0.2481, 0, 0.2799], ["Mn", "4c", 0.015, 0.7102, 0.2649], ["Mn", "4c", 0.1924, 0.4115, 0.1615], ["As", "4c", 0.0659, 0.2069, 0.7438], ["O", "4c", 0.0206, 0.4953, 0.2598], ["O", "4c", 0.0864, 0.0256, 0.8149], ["O", "4c", 0.196, 0.7312, 0.6669], ["O", "4c", 0.1983, 0.7614, 0.1526]], "relaxed_in": "r²SCAN+U (U = 1.7 eV on Mn)", "starting_structure": "a calculated one from the Alexandria database"}, "ground_state": {"method": "r²SCAN+U", "program": "dft", "energy_above_hull_meV_per_atom": 163, "band_gap_eV": 1.51, "magnetic_order": "antiferromagnetic"}, "notes_on_the_results": {"notes": ["With 2% less and more volume (steps of 0.02 in ln V), and the shape and atoms relaxed, in the same magnetic order, the pressure changes by +1.78 and −1.53 GPa, which is a bulk modulus of 82.7 GPa. Each 1% of volume changes a by 0.24%, b by 0.36% and c by 0.33%, and the angles too.", "The r²SCAN+U gap changes by −32 meV when squeezed and by +31 meV when stretched, so dE/d ln V is 1.57 eV and dE/dP is −19.0 meV per GPa.", "The least direct gap changes by −18 meV when squeezed and by +10 meV when stretched, so its dE/d ln V is 0.72 eV and its dE/dP is −8.7 meV per GPa. The two sides differ, so that slope is rough.", "The integral of the spin density's size, which is 1.20 μB per atom, changes by −0.19% when squeezed and by +0.18% when stretched, so d ln m/d ln V is 0.09.", "A slope of under 1 eV in the volume is within the method's error, so even its sign is unsure.", "The remaining notes are on the crystal's structure and ground state.", "The crystal's relaxation began in space group C2/c with 16 atoms in the primitive cell, and didn't keep that symmetry."]}, "run_times": {"this_property": ["r²SCAN+U relaxation in a fixed cell, 9 runs (32 atoms, 96 k-points, spin-polarised): from 95 s (1 step) to 4.5 min (6 steps) on 16 vCPUs (Intel Xeon), summing to 28 min.", "r²SCAN+U single point with band energies, 3 runs (32 atoms, 96 k-points, bands at 51 k-points, spin-polarised): 97 s to 1.7 min each on 16 vCPUs (Intel Xeon), summing to 5.0 min.", "Together these used 8.8 vCPU-hours."]}}